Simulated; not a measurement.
{"formula": "SnSeS", "space_group": "C2/m", "property": "electronic permittivity and Born charges", "method": {"name": "HSE06 perturbation theory, with the ions held, on the structure from r²SCAN+rVV10", "program": "dft", "known_error": "In our tests of HSE06 on 19 crystals without moments, the electronic permittivity was typically 2% from the measured one, and at worst 35% too low."}, "notes": ["The indices and the reflectance, at normal incidence, hold well below the gap and above the vibrations, and the polarisability is by Clausius and Mossotti's relation. A single permittivity is a mean over directions, and the single index and the reflectance follow from the mean electronic permittivity. The principal indices are listed lowest first, and the birefringence is their spread.", "Tensors have x along a and y in the plane of a and b, and a Born tensor is that of the atom at its site's listed position, with a row for each direction of the field.", "The structure's stability wasn't tested in HSE06.", "The values leave out spin–orbit coupling."], "caution": "Some of these results are doubtful; see the notes after them.", "structure": {"cell": {"a": 12.623, "b": 3.747, "c": 6.472, "beta": 100.68}, "sites": [["Sn", "4i", 0.2507, 0, 0.2469], ["Se", "4i", 0.3785, 0, 0.6308], ["S", "4i", 0.1337, 0, 0.876]], "relaxed_in": "r²SCAN+rVV10", "starting_structure": "a calculated one from the Alexandria database"}, "values": {"electronic_permittivity": 7.03, "refractive_index": 2.65, "principal_refractive_indices": [2.25, 2.818, 2.842], "birefringence": 0.592, "reflectance_below_the_gap": 0.205, "electronic_polarisability_Å3_per_formula_unit": 12.0, "electronic_permittivity_tensor": [[5.17, 0, -0.55], [0, 8.08, 0], [-0.55, 0, 7.84]], "born_charges_e": [{"site": "Sn", "mean": 3.93, "tensor": [[1.81, 0, -0.62], [0, 5.06, 0], [-0.63, 0, 4.92]]}, {"site": "Se", "mean": -1.83, "tensor": [[-0.79, 0, 0.25], [0, -2.51, 0], [0.28, 0, -2.2]]}, {"site": "S", "mean": -2.1, "tensor": [[-1.03, 0, 0.37], [0, -2.55, 0], [0.35, 0, -2.71]]}]}, "ground_state": {"method": "r²SCAN+rVV10", "program": "dft", "energy_above_hull_meV_per_atom": 9, "magnetic_order": "none"}, "notes_on_the_results": {"notes": ["Those differ slightly, which adds to the error of any difference between the runs, and can by itself fail a check.", "The field's k-mesh was a little too coarse. So HSE06's response is corrected by two thirds of the change that r²SCAN shows from that mesh to a converged one, since HSE06's electronic permittivity changed by about that share in our tests. Uncorrected, the mean electronic permittivity is 6.87.", "Light that passes straight through the layers has indices of 2.818 and 2.842, which differ by 0.024.", "Where the gap without exact exchange is narrow or closed, as it is here, HSE06's electronic permittivity can be far off.", "The remaining notes are on the crystal's structure and ground state.", "At its size, the gap in r²SCAN+rVV10 is typically 20 to 40% too narrow, by our tests, and can be under half the real one."]}, "run_times": {"this_property": ["HSE06 single point (6 atoms, 60 k-points): 9 s on 16 vCPUs (Intel Xeon).", "HSE06 DFPT permittivity and Born charges with their ground state (6 atoms, 60 k-points): 12 min on 16 vCPUs (Intel Xeon).", "r²SCAN DFPT permittivity and Born charges with their ground state (6 atoms, 60 k-points): 84 s on 16 vCPUs (Intel Xeon).", "r²SCAN DFPT permittivity and Born charges with their ground state (6 atoms, 160 k-points, further k-points of its own for the field's response): 44 s on 16 vCPUs (Intel Xeon).", "Together these used 3.7 vCPU-hours."]}}